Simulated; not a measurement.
{"formula": "CuFeS2", "space_group": "I-42d", "property": "relaxed structure and ground state", "method": {"name": "vdW-DF-cx", "program": "VASP 6.6.1", "in_general": "The crystal is relaxed with density functional theory in VASP, a plane-wave PAW code, using vdW-DF-cx, a nonlocal van der Waals functional, with spin. DFT starts from a learned potential's guess (PET-MAD or PET-OMat) where that lies near the starting structure, and from the starting structure too where the guess goes far. A few collinear magnetic orders are tried wherever a moment survives, and the relaxation keeps the starting symmetry unless such an order lowers it. All this is at 0 K, for perfectly ordered crystals, without zero-point energy, spin–orbit coupling or a Hubbard U. VASP gives the energies, forces and stresses, and our own optimiser moves the atoms and the cell, with the stress corrected for the finite cutoff.", "caveats": ["This functional's exchange is a GGA's, which makes a magnetic insulator's gap far too narrow, or closes it. In our test rev-vdW-DF2 gave NiCl₂ 1.0 eV, where HSE06 gave 4.2.", "The ground state's runs didn't search the filling of the open d or f shell, so a state of lower energy, perhaps with a gap, may have been missed."]}, "notes": ["This functional's exchange is a GGA's, which makes a magnetic insulator's gap far too narrow, or closes it. In our test rev-vdW-DF2 gave NiCl₂ 1.0 eV, where HSE06 gave 4.2."], "structure": {"cell": {"a": 5.196, "c": 10.227}, "sites": [["Cu", "4a", 0, 0, 0], ["Fe", "4b", 0, 0, 0.5], ["S", "8d", 0.26, 0.25, 0.125]], "relaxed_in": "vdW-DF-cx", "starting_structure": "a measured one from the Crystallography Open Database", "before_relaxation": {"space_group": "I-42d", "cell": {"a": 5.289, "c": 10.422}, "sites": [["Cu", "4a", 0, 0, 0], ["Fe", "4b", 0, 0, 0.5], ["S", "8d", 0.2574, 0.25, 0.125]]}}, "values": {"volume_Å3_per_atom": 17.26, "density_g_per_cm3": 4.41, "formation_energy_eV_per_atom": -0.377, "band_gap_eV": 0.0, "magnetic_order": "antiferromagnetic", "net_spin_moment_μB_per_formula_unit": 0.0, "largest_atomic_spin_moment_μB": 2.81}, "measured": ["Measured at an unlisted temperature: a = 5.289 Å and c = 10.422 Å (Elliot, Acta Crystallographica B, 2010; COD 2104742). The relaxed volume is 5.3% smaller. In the measured cell, the relaxed fractional coordinates put every atom within 0.02 Å of its measured place."], "notes_on_the_results": {"notes": ["Relaxed CuFeS₂: space group I-42d, 8 atoms in the primitive cell, 17.26 Å³ per atom, 4.41 g/cm³", "Neighbours: Cu has 4 S at 2.27 Å [CuS₄ tetrahedron]. Fe has 4 S at 2.21 Å [FeS₄ tetrahedron]. S has 2 Fe at 2.21 Å and 2 Cu at 2.27 Å. The shortest Cu–Cu distance is 3.65 Å, Cu–Fe 3.65 Å and Fe–Fe 3.65 Å.", "Formation energy: −0.377 eV per atom, from fcc Cu (space group Fm-3m), ferromagnetic bcc Fe (space group Im-3m) and orthorhombic S₈ (space group Fddd).", "Magnetism: antiferromagnetic, with no net moment. Spins are opposed in all of the Fe–Fe pairs at 3.65 Å and in none at 5.20 Å. The spins form alternating (001) layers, 2.6 Å apart. The moments within atomic spheres, whose radii are about 0.4 of each atom's shortest bond and so grow with it, are Fe ±2.81 μB.", "This is the lowest state found from 17 collinear starts. On the structure to which parallel spins first relaxed, rougher runs with fewer k-points give the states these energies in meV per Fe, by the share of Fe–Fe pairs that are opposed: this order (all at 3.62 Å and none at 5.21 Å), −386; 3/4 at 3.62 Å and half at 5.21 Å, −301; half at 3.62 Å and all at 5.21 Å, −176; half at 3.62 Å and none at 5.21 Å, −169; parallel, 0. With each relaxed and with the full k-points, this state lies 303 meV per Fe below parallel spins. The list leaves out further states, from −68 up.", "Parallel spins gain 81 meV per Fe when they are relaxed from the opposed order's structure and larger moments. That shifts atoms by up to 0.06 Å, and the gain includes any tilts or other moves that come with it. The comparison of the orders is with that state.", "Band gap (vdW-DF-cx): none, as the valence and conduction bands overlap, by at least 0.11 eV. The density of states at the Fermi level, averaged over about 0.1 eV, is 0.19 per eV per atom."]}, "run_times": {"this_calculation": ["VASP, vdW-DF-cx single point, 18 runs (8 atoms): from 51 s (200 k-points, light settings) to 2.9 min (400 k-points, spin-polarised) on 16 vCPUs, summing to 28 min.", "VASP, vdW-DF-cx single point, 7 runs (16 atoms, spin-polarised, light settings): from 2.1 min to 6.1 min (both of those: 108 k-points) on 32 vCPUs, summing to 23 min.", "The learned potential PET-OMat, finite-difference Hessian to precondition DFT's relaxation, 7 runs: from 8 s (8 atoms) to 12 s (16 atoms) on 4 vCPUs (Intel Xeon), summing to 68 s.", "VASP, vdW-DF-cx relaxation, 6 runs (8 atoms): from 3.6 min (128 k-points, 5 steps) to 28 min (128 k-points, spin-polarised, 5 steps) on 16 vCPUs, summing to 68 min.", "VASP, vdW-DF-cx relaxation (16 atoms, 72 k-points, spin-polarised, 5 steps): 15 min on 32 vCPUs (AMD EPYC).", "VASP, vdW-DF-cx single point with band energies (8 atoms, 400 k-points, bands at 554 k-points, spin-polarised): 10 min on 16 vCPUs (Intel Xeon).", "Together these used 49 vCPU-hours."]}}